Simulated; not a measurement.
{"formula": "Pr3IrO7", "space_group": "Cmcm", "property": "refractive index and optical absorption", "method": {"name": "r²SCAN by independent particles, moved to HSE06's gap, without excitons, local fields, phonons or spin–orbit coupling", "program": "our DFT code", "known_error": "We have no test on magnets or with 4f electrons held in the core, and in our tests on 54 other crystals with direct gaps over 1.2 eV, it missed the refractive index measured below the gap by 3% on average."}, "notes": ["Spin–orbit coupling, which is left out, may change the gap and this spectrum.", "Spin–orbit coupling, which is left out, may lower the onsets.", "The onsets share the error of HSE06's gap. In our one test on a magnet of a 4d or 5d metal HSE06's gap was about 2 eV wider than the measured one, and in 44 magnetic insulators of 3d metals it missed by 0.7 eV on average.", "The remaining notes are on the crystal's structure and ground state.", "A real form can lie above another if it is made at high pressure or temperature. DFT can also misrank two forms, as r²SCAN puts rutile above anatase, and hcp Co above bcc.", "Pr is calculated as trivalent, with its 4f electrons held in the core, so their moment and levels are left out. Its PAW file is pslibrary's, regenerated with an added f projector that was set by agreement with VASP.", "Pr's filled 4f level can really lie above the anions' bands, and narrow the gap greatly.", "The ground state's values with spin–orbit coupling are our DFT code's without it, plus the changes that VASP finds in r²SCAN, since our DFT code can't add it with our PAW files that hold 4f electrons in the core.", "The magnetic orders were compared without spin–orbit coupling, which is strong on Ir, and can change which is lowest.", "r²SCAN can choose the wrong magnetic order, or give one to a crystal that really has none."], "caution": "Some of these results are doubtful; see the notes after them.", "structure": {"cell": {"a": 11.129, "b": 7.445, "c": 7.567}, "sites": [["Pr", "4a", 0, 0, 0], ["Pr", "8g", 0.2204, 0.3112, 0.25], ["Ir", "4b", 0, 0.5, 0], ["O", "4c", 0, 0.4098, 0.25], ["O", "8g", 0.131, 0.0278, 0.25], ["O", "16h", 0.1254, 0.3184, 0.541]], "relaxed_in": "r²SCAN", "starting_structure": "a calculated one from the Materials Project"}, "values": {"refractive_index_at_long_wavelengths": 2.37, "electronic_permittivity": 5.63, "refractive_index_at_589_nm": 2.58, "refractive_index_at_589_nm_by_polarisation": {"along a": 2.46, "along b": 2.47, "along c": 2.8}, "birefringence_at_long_wavelengths": 0.065, "birefringence_at_589_nm": 0.355, "abbe_number": null, "onset_of_direct_absorption_at_1_per_μm_eV": 1.39, "onset_above_band_gap_eV": 0.02, "onset_of_direct_absorption_at_10_per_μm_eV": 2.27, "direct_absorption_at_589_nm_per_μm": 1.5, "efficiency_of_an_ideal_solar_cell_0.5_μm_thick_by_direct_absorption_percent": 29.9}, "measured": ["The measured optical gap is about 0.5 eV, at room temperature, from the optical conductivity, on a single crystal, taken here to be of the form with space group Cmcm (Kumar et al., arXiv:2210.10496, 2022). The calculation holds the 4f electrons of Pr in the core, and so leaves out their levels, which may set a measured gap.", "A measured optical gap includes the effect of vibrations, which usually narrow it, by as much as 1 eV in the widest gaps. The exciton's binding lowers it too, and only some calculations include that. It can lie above a calculated one where the gap is indirect or forbidden, or where it is read from a Tauc plot, which depends on the kind of transition that is assumed."], "ground_state": {"method": "r²SCAN", "program": "our DFT code", "energy_above_hull_meV_per_atom": 6, "magnetic_order_without_4f_moments": "antiferromagnetic"}, "notes_on_the_results": {"notes": ["Every transition is moved up by 1.14 eV, which makes the least direct gap 1.38 eV, as in HSE06. That is also its band gap, to within 0.02 eV.", "The transition across r²SCAN's least direct gap is forbidden or nearly so: its Kane energy 2|p|²/m is under 0.01 eV. The first transition at that point whose mean Kane energy is 1 eV or more lies 2.89 eV higher.", "Some polarisation reaches 1 per μm at 1.38 eV, and at 1.73 eV all of them do, a spread of 0.35 eV. By axis, it is first reached at 1.41 eV along a, 1.40 eV along b and 1.39 eV along c.", "Up to 8 eV, the mean ε₂, smoothed, has peaks of 1.2 at 1.8 eV, 2.8 at 2.3 eV and 4.9 at 3.8 eV.", "Light of 589 nm lies above the direct gap, so the index there is the real part of a complex one, which we haven't tested and which can change fast with the wavelength. The mean index doesn't rise from 656 nm to 486, where it is 2.40 and 2.03, so it has no Abbe number.", "Sunlight (AM1.5G) offers 33.9 mA/cm² above the band gap of 1.37 eV, of which a film 500 nm thick on a mirror, with no reflection at its front, absorbs 30.3. With only the radiative loss of a perfect absorber with that gap, a film's efficiency would be 29.9%. That is as uncertain as the absorption near the edge.", "The shift exceeds the gap that it corrects, so the strength of the absorption near the edge is uncertain. Where that absorption is strong, the index is uncertain too, even at long wavelengths. In a magnet one shift for all transitions is crude, and those within an ion's own shell, which colour many such crystals, are missing. If p, d or f levels of Ir form a band edge, spin–orbit coupling mixes them, which can brighten a weak or forbidden transition, though not one that parity forbids, and can shrink the spread between polarisations. The 4f electrons of Pr are held in the core, so every transition from or to them is missing, and the real crystal can absorb light below these onsets.", "The order of its spins splits polarisations that the given structure makes alike, so the spread of the onsets is unsure, and the birefringence may owe something to that order.", "HSE06 can hold up moments and open a false gap in a compound of a 4d or 5d metal that is really a metal, as many ruthenates and molybdates are.", "The remaining notes are on the crystal's structure and ground state.", "The crystal lies 6 meV per atom above another structure of this formula, one built by analogy with a form of Pr₃MoO₇, in space group P2_12_12_1.", "The ground state's band edges weren't searched for again with spin–orbit coupling, so its gap with that may be too wide.", "Without a U, the gap in r²SCAN of a compound with moments on an open d shell can be several times too narrow.", "By the formula's charges, its Ir has four 5d electrons, and in an octahedron spin–orbit coupling usually leaves such an ion with no moment (J = 0). So the real crystal may well have no moments on Ir, and no order of them. In our tests K₂OsBr₆ and Ba₂YIrO₆ kept their moments even with the coupling, though both are really non-magnetic (Warzanowski et al., doi:10.1103/PhysRevB.108.125120, 2023; and Hammerath et al., arXiv:1707.06027, 2017)."]}, "run_times": {"this_property": ["Our DFT code, HSE06 single point with band energies (44 atoms, 12 k-points, bands at 9 k-points, spin-polarised): 19 min on 32 vCPUs (AMD EPYC).", "Our DFT code, r²SCAN single point with independent-particle optics, 2 runs (44 atoms, 160 k-points, spin-polarised): 2.6 min (1 k-point for the optics, 131 empty bands) and 1.8 h (213 empty bands) on 16 vCPUs (AMD EPYC).", "Together these used 40 vCPU-hours."]}}